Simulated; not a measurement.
{"property": "core-level binding energies and their shifts (XPS)", "surface": "Ru(0001), with a quarter layer of O in hcp hollows (2×2)", "species": "What this step leaves on the surface.", "step": "Dissociative adsorption, on Ru(0001), with a quarter layer of O in hcp hollows (2×2): Ru(dmbd)(CO)₃ dissociates at a C–H bond of one of the diene's methyls", "equation": "Ru(dmbd)(CO)₃ → C₉H₉O₃Ru* + H*", "notation": "A star marks what is bound to the surface. dmbd is 2,3-dimethylbutadiene and CO is carbonyl.", "molecules": ["Ru(dmbd)(CO)₃, tricarbonyl(2,3-dimethylbutadiene)ruthenium"], "structure_from": "r²SCAN+rVV10 in our DFT code relaxed it, after a search with a learned potential. In that functional the step's energy is -2.13 eV, where a negative one is downhill. That doesn't show that the step occurs, and the product may have lower forms.", "series": ["Core levels after a step on several surfaces: Ru(dmbd)(CO)₃ dissociates at a C–H bond of one of the diene's methyls, changing the surface"], "slab": "The slab was cut from the bulk crystal, with 4 atomic layers. The lowest 2 are held at the bulk's places. Here its cell has 65 Ru, 7 O, 9 C and 10 H in all, on 1.01 nm², which makes 0.99 of the added species per nm².", "definition": "A binding energy is the energy that takes one electron out of that atom's core shell, with the other electrons relaxed and the nuclei held, as in the main line of an X-ray photoelectron spectrum (XPS). It counts from the Fermi level. For a shift from a gas, the clean face's work function is added. A shift is this line less the other, so that a positive one is a higher binding energy. Its initial-state part is the change in the depth of the shell's Kohn–Sham level without a hole, and its final-state part is the rest, which is negative where the hole is better screened. Satellites, multiplets and vibrations are left out.", "method": "Plane-wave PAW DFT in VASP 6.6.1, in r²SCAN, RPBE and PBEsol, all on that one structure, with a cutoff of 450 eV, real-space projectors, Gaussian smearing of 0.15 eV, a shifted 3×3 mesh, and the Coulomb kernel cut off across the vacuum. The PAW files are Ru, O, C and H. Each energy is the difference of two self-consistent total energies, with and without the hole (ΔSCF). The hole is spherical and has no spin, and the rest of the core is frozen. The runs have no spin. The electron goes to the Fermi level. Our own classical correction, for a charge and its mirror image with the calculated dipole, takes out the repulsion of the hole's periodic images. Charges are Bader's, from critic2, and count the hole's own. They're only a rough guide to a shift, since a hole makes its atom's basin swell, and the border between two atoms of one element moves easily. So a species' gain of Bader electrons overstates what the hole draws from the slab, most of all where its atom is bonded to the surface. A bond here is a distance within about 0.4 Å of the sum of two covalent radii.", "scale": "The calculation gives only differences, so each functional is made to match one measured line of each element, which no shift depends on: Ru 3d5/2 at 280 eV from the Fermi level in ruthenium (as given by the X-Ray Data Booklet); O 1s at 539.9 eV in H2O gas (as given by Ozaki et al., 2016); C 1s at 290.84 eV in CH4 gas (as given by Wang and Chong, 2025).", "known_errors": "Our lab check was on faces of metals, clean and with atoms or small molecules. r²SCAN missed 19 measured shifts of the substrate's own top atoms by 0.07 eV on average, or 20% of their mean size (RPBE by 0.06 eV and PBEsol by 0.06 eV), and by 0.1 at most, and had the right sign in 15 of the 15 of 0.2 eV or more. It missed 34 binding energies by 0.20 eV on average, or 0.05% (RPBE by 0.26 eV and PBEsol by 0.27 eV), and by 0.7 at most. In a change of those from one species or surface to another it missed by 0.29 eV, or 23% of the changes' mean size. That met our own marks. It had no case like this one, with such a species on this sort of substrate, so these values' errors may be larger. A transition metal's own line in a compound is less sure: r²SCAN missed 6 measured shifts of Ti, Cr, Fe and Co between gases by 0.45 eV on average, or 18% (HSE06 by 0.30 eV). On the molecules by which we chose the PAW files, r²SCAN's shifts differed on average from those of all-electron PySCF, whose whole core relaxes, by 0.34 eV for Ru (5%; 3 molecules; 0.07 eV in the final-state part alone), 0.03 eV for O (2%; 8 molecules; 0.05 eV in the final-state part alone) and 0.05 eV for C (1%; 10 molecules; 0.03 eV in the final-state part alone). In tests on Al, Cu or Ru, a line moved by 0.02 eV on average and 0.07 at most with the holes twice as far apart, at the same coverage (6 holes, in PBEsol); by 0.01 eV on average and 0.02 at most with a finer k-mesh (6 holes, in PBEsol); by 0.04 eV on average and 0.14 at most with a cutoff of 600 eV and exact projectors (6 holes, in r²SCAN). At the top of a tall species the holes' distance moved one by 0.11 eV. No thicker slab of a metal was tested. No shift of a surface species from a free molecule was checked against measurements, and such a one also has the error of the face's vacuum level. The lines are for this coverage, and include the field of the species in the other cells. In three PBEsol tests outside metals, a quarter of the coverage moved a line by 0.14 to 0.37 eV, or 14 to 27% of the species' change to the vacuum level. A line also depends on its structure: bonds 0.02 Å shorter moved one molecule's Hf 4f by 0.22 eV.", "not_calculated": "The lines of 2 further sorts of atom in or beside the species.", "substrate": {"about": "Its own lines are of a hole in a supercell of 96 atoms of the bulk crystal, at the slab's calculated lattice. The scales' crystals have lattices of their own, so even a pure metal's line can differ a little from the one that sets its scale.", "binding_energy_eV": {"Ru 3d5/2": {"r²SCAN": 279.99, "RPBE": 280.0, "PBEsol": 279.99}}, "clean_face's_work_function_eV": {"r²SCAN": 5.21, "RPBE": 5.02, "PBEsol": 5.3}, "work_function_with_the_species_in_r²SCAN_eV": 4.23}, "lines": [{"line": "Ru 3d5/2", "atom": "Ru1", "which_is": "Ru in C9H9O3Ru, bonded to 7 C", "atoms_like_it_with_itself": 1, "bond_lengths_ang": {"C": "1.89 to 2.37"}, "height_over_the_clean_face's_outermost_heavy_atom_ang": 1.4, "binding_energy_eV": {"r²SCAN": 280.89, "RPBE": 280.84, "PBEsol": 280.78}, "shifts": [{"from": "the substrate's own line", "eV": {"r²SCAN": 0.89, "RPBE": 0.85, "PBEsol": 0.79}, "initial-state_part_in_r²SCAN_eV": 0.44, "final-state_part_in_r²SCAN_eV": 0.45}, {"from": "free Ru(dmbd)(CO)3's Ru bonded to 7 C", "eV": {"r²SCAN": -1.31, "RPBE": -1.34, "PBEsol": -1.13}, "initial-state_part_in_r²SCAN_eV": 1.16, "final-state_part_in_r²SCAN_eV": -2.47}], "in_r²SCAN": {"bader_charge_without_and_with_the_hole_e": [0.66, 0.28], "species'_gain_of_bader_electrons_with_the_hole": 0.97, "correction_for_the_hole's_images_already_included_eV": -0.01}}, {"line": "O 1s", "atom": "O2", "which_is": "O in C9H9O3Ru, bonded to C, and to Ru of the surface", "atoms_like_it_with_itself": 2, "bond_lengths_ang": {"C": [1.25], "surface Ru": [2.11]}, "height_over_the_clean_face's_outermost_heavy_atom_ang": 0.8, "binding_energy_eV": {"r²SCAN": 530.98, "RPBE": 530.99, "PBEsol": 531.14}, "shifts": [{"from": "free Ru(dmbd)(CO)3's O bonded to C", "eV": {"r²SCAN": -2.98, "RPBE": -2.97, "PBEsol": -2.74}, "initial-state_part_in_r²SCAN_eV": -0.01, "final-state_part_in_r²SCAN_eV": -2.97}], "in_r²SCAN": {"bader_charge_without_and_with_the_hole_e": [-1.11, -0.74], "species'_gain_of_bader_electrons_with_the_hole": 0.85, "range_of_the_like_atoms'_initial-state_shifts_from_this_one_eV": [0.0, 0.3], "correction_for_the_hole's_images_already_included_eV": 0.0}}, {"line": "C 1s", "atom": "C3", "which_is": "C in C9H9O3Ru, bonded to O and Ru, and to 3 Ru of the surface", "atoms_like_it_with_itself": 2, "bond_lengths_ang": {"O": [1.25], "Ru": [2.02], "surface Ru": [2.08, 2.21, 2.22]}, "height_over_the_clean_face's_outermost_heavy_atom_ang": 0.4, "binding_energy_eV": {"r²SCAN": 285.49, "RPBE": 285.49, "PBEsol": 285.69}, "shifts": [{"from": "free Ru(dmbd)(CO)3's C bonded to O and Ru", "eV": {"r²SCAN": -2.31, "RPBE": -2.18, "PBEsol": -2.0}, "initial-state_part_in_r²SCAN_eV": 0.86, "final-state_part_in_r²SCAN_eV": -3.17}], "in_r²SCAN": {"bader_charge_without_and_with_the_hole_e": [0.47, -0.24], "species'_gain_of_bader_electrons_with_the_hole": 1.09, "range_of_the_like_atoms'_initial-state_shifts_from_this_one_eV": [0.0, 0.05], "correction_for_the_hole's_images_already_included_eV": 0.0}}, {"line": "C 1s", "atom": "C4", "which_is": "C in C9H9O3Ru, bonded to 2 H and C, and to Ru of the surface", "atoms_like_it_with_itself": 1, "bond_lengths_ang": {"H": [1.09, 1.09], "C": [1.47], "surface Ru": [2.26]}, "height_over_the_clean_face's_outermost_heavy_atom_ang": 1.1, "binding_energy_eV": {"r²SCAN": 283.08, "RPBE": 283.18, "PBEsol": 283.27}, "shifts": [{"from": "free Ru(dmbd)(CO)3's C bonded to 3 H and C", "eV": {"r²SCAN": -2.63, "RPBE": -2.63, "PBEsol": -2.34}, "initial-state_part_in_r²SCAN_eV": 0.64, "final-state_part_in_r²SCAN_eV": -3.27}], "in_r²SCAN": {"bader_charge_without_and_with_the_hole_e": [-0.15, -1.13], "species'_gain_of_bader_electrons_with_the_hole": 0.8, "correction_for_the_hole's_images_already_included_eV": -0.01}}, {"line": "O 1s", "atom": "O5", "which_is": "O in C9H9O3Ru, bonded to C", "atoms_like_it_with_itself": 1, "bond_lengths_ang": {"C": [1.14]}, "height_over_the_clean_face's_outermost_heavy_atom_ang": 3.3, "binding_energy_eV": {"r²SCAN": 533.14, "RPBE": 533.06, "PBEsol": 533.15}, "shifts": [{"from": "free Ru(dmbd)(CO)3's O bonded to C", "eV": {"r²SCAN": -0.82, "RPBE": -0.9, "PBEsol": -0.73}, "initial-state_part_in_r²SCAN_eV": 1.12, "final-state_part_in_r²SCAN_eV": -1.94}], "in_r²SCAN": {"bader_charge_without_and_with_the_hole_e": [-1.13, -0.71], "species'_gain_of_bader_electrons_with_the_hole": 0.87, "correction_for_the_hole's_images_already_included_eV": -0.04}}, {"line": "C 1s", "atom": "C6", "which_is": "C in C9H9O3Ru, bonded to 3 C and Ru", "atoms_like_it_with_itself": 2, "bond_lengths_ang": {"C": [1.43, 1.44, 1.47], "Ru": [2.32]}, "height_over_the_clean_face's_outermost_heavy_atom_ang": 2.1, "binding_energy_eV": {"r²SCAN": 284.69, "RPBE": 284.67, "PBEsol": 284.8}, "shifts": [{"from": "free Ru(dmbd)(CO)3's C bonded to 3 C and Ru", "eV": {"r²SCAN": -1.12, "RPBE": -1.2, "PBEsol": -1.04}, "initial-state_part_in_r²SCAN_eV": 1.1, "final-state_part_in_r²SCAN_eV": -2.22}], "in_r²SCAN": {"bader_charge_without_and_with_the_hole_e": [-0.16, -1.2], "species'_gain_of_bader_electrons_with_the_hole": 0.84, "range_of_the_like_atoms'_initial-state_shifts_from_this_one_eV": [0.0, 0.12], "correction_for_the_hole's_images_already_included_eV": -0.01}}, {"line": "C 1s", "atom": "C7", "which_is": "C in C9H9O3Ru, bonded to 2 H, C and Ru", "atoms_like_it_with_itself": 1, "bond_lengths_ang": {"H": [1.08, 1.08], "C": [1.43], "Ru": [2.23]}, "height_over_the_clean_face's_outermost_heavy_atom_ang": 2.4, "binding_energy_eV": {"r²SCAN": 283.35, "RPBE": 283.41, "PBEsol": 283.51}, "shifts": [{"from": "free Ru(dmbd)(CO)3's C bonded to 2 H, C and Ru", "eV": {"r²SCAN": -1.26, "RPBE": -1.32, "PBEsol": -1.15}, "initial-state_part_in_r²SCAN_eV": 1.0, "final-state_part_in_r²SCAN_eV": -2.26}], "in_r²SCAN": {"bader_charge_without_and_with_the_hole_e": [-0.11, -1.2], "species'_gain_of_bader_electrons_with_the_hole": 0.81, "correction_for_the_hole's_images_already_included_eV": -0.02}}, {"line": "C 1s", "atom": "C8", "which_is": "C in C9H9O3Ru, bonded to 2 H, C and Ru", "atoms_like_it_with_itself": 1, "bond_lengths_ang": {"H": [1.08, 1.09], "C": [1.42], "Ru": [2.25]}, "height_over_the_clean_face's_outermost_heavy_atom_ang": 3.3, "binding_energy_eV": {"r²SCAN": 284.34, "RPBE": 284.37, "PBEsol": 284.46}, "shifts": [{"from": "free Ru(dmbd)(CO)3's C bonded to 2 H, C and Ru", "eV": {"r²SCAN": -0.27, "RPBE": -0.37, "PBEsol": -0.2}, "initial-state_part_in_r²SCAN_eV": 1.8, "final-state_part_in_r²SCAN_eV": -2.07}], "in_r²SCAN": {"bader_charge_without_and_with_the_hole_e": [-0.11, -1.18], "species'_gain_of_bader_electrons_with_the_hole": 0.89, "correction_for_the_hole's_images_already_included_eV": -0.04}}, {"line": "C 1s", "atom": "C9", "which_is": "C in C9H9O3Ru, bonded to O and Ru", "atoms_like_it_with_itself": 1, "bond_lengths_ang": {"O": [1.14], "Ru": [1.89]}, "height_over_the_clean_face's_outermost_heavy_atom_ang": 2.6, "binding_energy_eV": {"r²SCAN": 286.75, "RPBE": 286.54, "PBEsol": 286.75}, "shifts": [{"from": "free Ru(dmbd)(CO)3's C bonded to O and Ru", "eV": {"r²SCAN": -1.04, "RPBE": -1.13, "PBEsol": -0.95}, "initial-state_part_in_r²SCAN_eV": 1.3, "final-state_part_in_r²SCAN_eV": -2.34}], "in_r²SCAN": {"bader_charge_without_and_with_the_hole_e": [1.07, 0.41], "species'_gain_of_bader_electrons_with_the_hole": 0.95, "correction_for_the_hole's_images_already_included_eV": -0.01}}, {"line": "Ru 3d5/2", "atom": "Ru10", "which_is": "surface Ru bonded to 9 Ru, and to O and C of the species", "atoms_like_it_with_itself": 2, "bond_lengths_ang": {"Ru": "2.56 to 2.75", "species O": [2.15], "species C": [2.19]}, "height_over_the_clean_face's_outermost_heavy_atom_ang": -1.2, "binding_energy_eV": {"r²SCAN": 279.85, "RPBE": 279.86, "PBEsol": 279.87}, "shifts": [{"from": "the substrate's own line", "eV": {"r²SCAN": -0.15, "RPBE": -0.13, "PBEsol": -0.12}, "initial-state_part_in_r²SCAN_eV": -0.13, "final-state_part_in_r²SCAN_eV": -0.02}], "in_r²SCAN": {"bader_charge_without_and_with_the_hole_e": [0.19, -0.13], "correction_for_the_hole's_images_already_included_eV": 0.0}}, {"line": "Ru 3d5/2", "atom": "Ru11", "which_is": "surface Ru bonded to H, O and 9 Ru", "atoms_like_it_with_itself": 2, "bond_lengths_ang": {"H": [1.87], "O": [2.01], "Ru": "2.57 to 2.85"}, "height_over_the_clean_face's_outermost_heavy_atom_ang": -1.1, "binding_energy_eV": {"r²SCAN": 280.06, "RPBE": 280.04, "PBEsol": 280.04}, "shifts": [{"from": "the substrate's own line", "eV": {"r²SCAN": 0.07, "RPBE": 0.05, "PBEsol": 0.04}, "initial-state_part_in_r²SCAN_eV": 0.14, "final-state_part_in_r²SCAN_eV": -0.07}], "in_r²SCAN": {"bader_charge_without_and_with_the_hole_e": [0.29, -0.04], "range_of_the_like_atoms'_initial-state_shifts_from_this_one_eV": [0.0, 0.07], "correction_for_the_hole's_images_already_included_eV": 0.0}}, {"line": "Ru 3d5/2", "atom": "Ru12", "which_is": "surface Ru bonded to O and 9 Ru, and to 2 C of the species", "atoms_like_it_with_itself": 1, "bond_lengths_ang": {"O": [2.04], "Ru": "2.64 to 2.83", "species C": [2.22, 2.24]}, "height_over_the_clean_face's_outermost_heavy_atom_ang": -0.9, "binding_energy_eV": {"r²SCAN": 280.18, "RPBE": 280.18, "PBEsol": 280.19}, "shifts": [{"from": "the substrate's own line", "eV": {"r²SCAN": 0.18, "RPBE": 0.19, "PBEsol": 0.19}, "initial-state_part_in_r²SCAN_eV": 0.23, "final-state_part_in_r²SCAN_eV": -0.05}], "in_r²SCAN": {"bader_charge_without_and_with_the_hole_e": [0.37, 0.05], "correction_for_the_hole's_images_already_included_eV": 0.0}}, {"line": "Ru 3d5/2", "atom": "Ru13", "which_is": "surface Ru bonded to H and 9 Ru, and to C of the species", "atoms_like_it_with_itself": 1, "bond_lengths_ang": {"H": [1.81], "Ru": "2.65 to 2.80", "species C": [2.26]}, "height_over_the_clean_face's_outermost_heavy_atom_ang": -1.0, "binding_energy_eV": {"r²SCAN": 279.63, "RPBE": 279.66, "PBEsol": 279.65}, "shifts": [{"from": "the substrate's own line", "eV": {"r²SCAN": -0.37, "RPBE": -0.34, "PBEsol": -0.34}, "initial-state_part_in_r²SCAN_eV": -0.34, "final-state_part_in_r²SCAN_eV": -0.03}], "in_r²SCAN": {"bader_charge_without_and_with_the_hole_e": [0.15, -0.17], "correction_for_the_hole's_images_already_included_eV": 0.0}}], "agreement_of_the_functionals": {"shifts_whose_sign_they_agree_on": 13, "shifts_whose_sign_they_disagree_on": 0, "other_shifts_within_0.1_eV_of_zero_in_one_or_more": 1, "their_mean_span": "0.15 eV, or 14% of the shifts' mean size"}, "clean_face's_top_atoms'_binding_energies_in_r²SCAN_eV": ["O bonded to 3 Ru, 0.0 Å deep: 530.12", "Ru bonded to O and 9 Ru, 1.1 Å deep: 280.10", "Ru bonded to 9 Ru, 1.2 Å deep: 279.49", "Ru bonded to 12 Ru, 3.2 Å deep: 280.20"], "structure": {"about": "In Å, with z along the outward normal. The atoms with lines are numbered, and the rest of the species and the slab's nearest atoms follow.", "cell_ang": [[10.788, 0.0, 0.0], [-5.394, 9.343, 0.0], [0.0, 0.0, 22.0]], "atoms": ["Ru1 0.00 0.00 0.00", "O2 2.63 -1.31 -0.55", "C3 1.60 -0.75 -0.98", "C4 -0.44 3.36 -0.24", "O5 0.80 -2.24 1.87", "C6 -0.26 2.21 0.66", "C7 1.03 1.69 1.02", "C8 -1.09 0.31 1.95", "C9 0.52 -1.37 1.19", "Ru10 -2.69 -1.61 -2.61", "Ru11 -3.91 -3.94 -2.53", "Ru12 0.04 -1.58 -2.32", "Ru13 0.00 3.07 -2.44", "C -1.38 1.49 1.22", "C -2.81 1.92 1.19", "H 1.89 2.10 0.50", "H 1.21 1.39 2.04", "H -1.46 3.73 -0.18", "H 0.23 4.16 0.04", "H -3.01 2.77 0.54", "H -3.07 2.21 2.21", "H -3.47 1.10 0.90", "H -1.94 -0.33 2.18", "H -0.30 0.30 2.69", "C -1.54 -0.90 -0.89", "O -2.58 -1.43 -0.47", "H 1.41 3.81 -1.57", "O -5.35 -3.10 -1.40", "O 0.07 -3.36 -1.32", "Ru 1.38 0.75 -2.40", "Ru 2.78 -1.60 -2.63", "O -2.46 -7.77 -1.36", "Ru -1.26 0.72 -2.45", "O -2.76 1.58 -1.44", "Ru -2.64 -3.17 -4.64", "Ru -4.01 -0.80 -4.64", "Ru -1.34 -3.98 -2.55", "Ru -3.98 -5.48 -4.61", "Ru -1.25 -0.78 -4.60", "Ru -2.60 -6.19 -2.53", "Ru -1.28 3.86 -4.61", "Ru -5.34 -1.49 -2.57", "Ru -2.65 3.19 -2.56", "Ru 0.06 1.50 -4.61", "Ru -5.34 -3.15 -4.69", "Ru -1.37 5.39 -2.55", "Ru -4.09 0.71 -2.58", "Ru 1.36 -0.78 -4.62", "Ru 0.06 -3.12 -4.65", "Ru 1.48 -4.00 -2.54"]}, "run_times": ["the ground state of a slab in VASP, in PBEsol and then RPBE and then r²SCAN (91 atoms): 2,449 s on 16 vCPUs (AMD EPYC).", "a core hole of a slab in VASP, in PBEsol and then RPBE and then r²SCAN, 13 runs (91 atoms): 1,329 to 3,213 s each on 16 vCPUs (AMD EPYC, Intel Xeon)."]}